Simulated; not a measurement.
{"formula": "PrPtGa", "space_group": "Pnma", "property": "optical response and colour of a metal", "method": {"name": "r²SCAN", "program": "our DFT code", "known_error": "In our tests on 21 metals, its reflectance near 633 nm missed the measured one by 4 percentage points in the median, but by 19 to 28 in copper, TiN and AuAl₂, and in an earlier test by 38 in VN."}, "notes": ["The spectrum is that of independent particles, without local fields or spin–orbit coupling. The free electrons' damping isn't calculated, but taken as 0.1 eV. The transitions between bands are smeared by 0.1 eV, and their lifetimes, which would smooth peaks and dips, are left out.", "A reflectance is a flat surface's at normal incidence, and the colour is that of its mirror reflection in daylight. They and ε are means over polarisations. The film is free-standing and has that mean ε, and the sunlight is AM1.5G. The sphere is far smaller than the wavelength, and a value for a range is a mean over photon energy.", "The 4f electrons of Pr are held in the core, so every transition from or to them is missing.", "The lowest plasmon is taken as the first energy at which ε₁ rises through zero with an ε₂ under 2, or under 5 if that zero is sharp. The strongest peak of energy loss can lie far higher. Over 8 eV ε₁ often grazes zero, so the plasmon can be many eV wide, and another zero could have counted. Its energy hasn't been tested against measurement.", "The remaining notes are on the crystal's structure and ground state.", "Pr is calculated as trivalent, with its 4f electrons held in the core, so their moment and levels are left out. Its PAW file is pslibrary's, regenerated with an added f projector that was set by agreement with VASP.", "The ground state's values with spin–orbit coupling are our DFT code's without it, plus the changes that VASP finds in r²SCAN, since our DFT code can't add it with our PAW files that hold 4f electrons in the core."], "caution": "The crystal's structure or ground state is in some doubt; see the notes after the results.", "structure": {"cell": {"a": 7.248, "b": 4.511, "c": 7.744}, "sites": [["Pr", "4c", 0.018, 0.25, 0.1973], ["Pt", "4c", 0.2881, 0.25, 0.9042], ["Ga", "4c", 0.1696, 0.25, 0.5771]], "relaxed_in": "r²SCAN", "starting_structure": "a calculated one from the Materials Project"}, "values": {"unscreened_plasma_energy_of_free_electrons_eV": 3.52, "least_unscreened_plasma_energy_over_polarisations_eV": 2.92, "polarisation_of_plasmon_and_onset": "along b", "lowest_plasmon_eV": 13.88, "interband_onset_eV": null, "reflectance_percent": {"450 nm": 45, "550 nm": 49, "633 nm": 55, "650 nm": 57}, "permittivity_at_633_nm": {"ε1": -3.0, "ε2": 13}, "interband_ε2": {"0.5 eV": 93, "0.75 eV": 65, "1 eV": 48, "1.25 eV": 32, "1.5 eV": 18, "2 eV": 13, "3 eV": 9.4, "5 eV": 8.5}, "plasmonic_quality_−ε1/ε2_at_633_nm": 0.24, "colour_CIELAB": {"L*": 76, "a*": 3, "b*": 5, "C*": 6}, "sunlight_absorbed_by_an_opaque_piece_percent": 39, "daylight_through_a_10_nm_film_percent": 33, "width_of_hyperbolic_range_eV": 0.0, "absorption_of_a_small_sphere_in_water_um2_per_um3": {"400 to 700 nm": 21, "700 to 1350 nm": 5.2}, "mean_interband_ε2_from_800_to_2500_nm": 49}, "ground_state": {"method": "r²SCAN", "program": "our DFT code", "energy_above_hull_meV_per_atom": 0, "magnetic_order_without_4f_moments": "none"}, "notes_on_the_results": {"notes": ["The free electrons' plasma energy is 3.52 eV (3.5 along a, 4.0 along b and 2.9 along c). The plasmon is given for light polarised along b, where the crystal conducts best. That polarisation's ε₁ first rises through zero at 2.41 eV, but with an ε₂ of 7.7 that is too damped to count as a plasmon. The lowest zero that is sharp, or has little loss, is the plasmon at 13.88 eV.", "Up to 8 eV, the mean ε₂ of the transitions between bands has local peaks of 12 at 3.6 eV and 5.7 at 7.2 eV. For light polarised along b, the ε₂ of the transitions between bands is already over 1 at 0.3 eV, the lowest energy that is looked at, so no onset is given. A clear window, in which it stays under 1 just above the plasmon, is looked for only where the plasmon lies under 5 eV.", "At 633 nm, by axis, ε is −2.7 + 13i along a, −7.7 + 7.9i along b and 1.3 + 17i along c. Depending on the polarisation, it reflects 51% along a, 65% along b and 50% along c, a contrast of 15 points.", "The absorption of a small sphere of it in water has no strong, clear peak between 0.5 and 5 eV, but rises to 57 μm² per μm³ by 5 eV. The sphere's plasmon needs ε₁ near −3.5 and a small ε₂.", "From 2.41 eV to 3.26 eV, ε₁ is negative for one polarisation and positive for another, and that is the widest of several such stretches. But to count as hyperbolic it has to be larger in size than ε₂ in both, and no such range is 0.05 eV wide. Within that stretch it comes nearest at 2.95 eV, where ε is 2.5 + 8.4i along a, 1.3 + 9.4i along b and −3.1 + 11i along c.", "The remaining notes are on the crystal's structure and ground state.", "Learned potentials relaxed some other structures of this formula and put them higher, and DFT didn't calculate them, so one may still be lower."]}, "run_times": {"this_property": ["Our DFT code, r²SCAN single point with independent-particle optics (12 atoms, 224 k-points, 113 empty bands): 60 min on 4 vCPUs (AMD EPYC)."]}}